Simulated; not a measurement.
{"formula": "LiSrRhF6", "space_group": "P312", "property": "band gap under pressure", "method": {"name": "r²SCAN, from cells of slightly less and more volume with the shape and atoms relaxed, at 0 K", "program": "dft", "known_error": "In our tests of r²SCAN on nine mostly stiff crystals without moments, the gap's dE/d ln V was on average 1.0 eV from the measured one and its dE/dP 7 meV per GPa, though a soft crystal's error per GPa can be many times that."}, "notes": ["The remaining notes are on the crystal's structure and ground state.", "In our tests on compounds of Rh, Ir, Pd, Pt or Au with oxygen or a halogen, the gap in r²SCAN was typically 30 to 50% narrower than HSE06's, which may itself be too wide."], "caution": "Some of these results are doubtful; see the notes after them.", "structure": {"cell": {"a": 5.211, "c": 5.289}, "sites": [["Li", "1a", 0, 0, 0], ["Sr", "1d", "1/3", "2/3", 0.5], ["Rh", "1e", "2/3", "1/3", 0], ["F", "6l", 0.3407, 0.03, 0.7901]], "relaxed_in": "r²SCAN", "starting_structure": "a calculated one from the Alexandria database"}, "values": {"gap_slope_with_pressure_meV_per_GPa": 13.8, "gap_slope_with_log_volume_eV": -0.86, "least_direct_gap_slope_with_log_volume_eV": -1.13, "hydrostatic_bulk_modulus_GPa": 62.2}, "ground_state": {"method": "r²SCAN", "program": "dft", "energy_above_hull_meV_per_atom": 2, "band_gap_eV": 2.76, "magnetic_order": "none"}, "notes_on_the_results": {"notes": ["With 2% less and more volume (steps of 0.02 in ln V), and the shape and atoms relaxed, the pressure changes by +1.30 and −1.19 GPa, which is a bulk modulus of 62.2 GPa. Each 1% of volume changes a by 0.36% and c by 0.28%.", "The r²SCAN gap changes by +17 meV when squeezed and by −17 meV when stretched, so dE/d ln V is −0.86 eV and dE/dP is 13.8 meV per GPa.", "The least direct gap changes by +22 meV when squeezed and by −23 meV when stretched, so its dE/d ln V is −1.13 eV and its dE/dP is 18.2 meV per GPa.", "A slope of under 1 eV in the volume is within the method's error, so even its sign is unsure."]}, "run_times": {"this_property": ["r²SCAN relaxation in a fixed cell, 3 runs (9 atoms, 7×7×7 k-mesh): from 16 s (4 steps) to 21 s (2 steps) on 4 vCPUs, summing to 54 s.", "r²SCAN relaxation in a fixed cell, 4 runs (9 atoms, 7×7×7 k-mesh): from 6 s (1 step) to 19 s (3 steps) on 16 vCPUs (Intel Xeon), summing to 48 s.", "r²SCAN single point with band energies, 3 runs (9 atoms, 81 k-points): from 15 s (bands at 37 k-points) to 16 s (bands at 41 k-points) on 4 vCPUs (Intel Xeon), summing to 47 s.", "Together these used 20 vCPU-minutes."]}}